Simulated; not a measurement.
{"formula": "ZnPt3O8", "space_group": "R-3m", "property": "optical response and colour of a metal", "method": {"name": "r²SCAN+rVV10", "program": "dft", "known_error": "In our tests on 21 metals, its reflectance near 633 nm missed the measured one by 4 percentage points in the median, but by 19 to 28 in copper, TiN and AuAl₂, and in an earlier test by 38 in VN."}, "notes": ["The spectrum is that of independent particles, without local fields or spin–orbit coupling. The free electrons' damping isn't calculated, but taken as 0.1 eV. The transitions between bands are smeared by 0.1 eV, and their lifetimes, which would smooth peaks and dips, are left out.", "A reflectance is a flat surface's at normal incidence, and the colour is that of its mirror reflection in daylight. They and ε are means over polarisations. The film is free-standing and has that mean ε, and the sunlight is AM1.5G. The sphere is far smaller than the wavelength, and a value for a range is a mean over photon energy. The dip is the lowest clear local minimum from 390 to 750 nm, and its place is only rough.", "These are the figures of the magnetic order that is given, and can change much with that order. The plasma energy and colour can be far off if the moments are false. Local fields would change ε most for light polarised perpendicular to its layers.", "The lowest plasmon is taken as the first energy at which ε₁ rises through zero with an ε₂ under 2, or under 5 if that zero is sharp. The strongest peak of energy loss can lie far higher. Over 8 eV ε₁ often grazes zero, so the plasmon can be many eV wide, and another zero could have counted. Its energy hasn't been tested against measurement.", "The remaining notes are on the crystal's structure and ground state.", "Without a U, r²SCAN+rVV10 can turn an insulating oxide or halide with moments into a metal.", "r²SCAN+rVV10 can give a metal moments that are too large, or that the real one lacks, and can choose the wrong order."], "structure": {"cell": {"a": 6.211, "c": 12.484}, "sites": [["Zn", "3a", 0, 0, 0], ["Pt", "9e", 0.5, 0, 0], ["O", "6c", 0, 0, 0.2561], ["O", "18h", 0.1599, 0.8401, 0.593]], "relaxed_in": "r²SCAN+rVV10", "starting_structure": "a calculated one from the Alexandria database"}, "values": {"unscreened_plasma_energy_of_free_electrons_eV": 1.82, "least_unscreened_plasma_energy_over_polarisations_eV": 0.98, "polarisation_of_plasmon_and_onset": "across c", "lowest_plasmon_eV": 9.87, "interband_onset_eV": null, "reflectance_percent": {"450 nm": 20, "550 nm": 19, "633 nm": 18, "650 nm": 18}, "permittivity_at_633_nm": {"ε1": 4.9, "ε2": 2.5}, "dip_in_reflectance": {"wavelength_nm": 630, "reflectance_percent": 18}, "interband_ε2": {"0.5 eV": 9.8, "0.75 eV": 6.7, "1 eV": 4.7, "1.25 eV": 4.8, "1.5 eV": 3.6, "2 eV": 2.3, "3 eV": 2.2, "5 eV": 9.1}, "colour_CIELAB": {"L*": 51, "a*": 0, "b*": -4, "C*": 4}, "sunlight_absorbed_by_an_opaque_piece_percent": 77, "daylight_through_a_10_nm_film_percent": 75, "width_of_hyperbolic_range_eV": 0.0, "absorption_of_a_small_sphere_in_water_um2_per_um3": {"400 to 700 nm": 6.1, "700 to 1350 nm": 7.0}, "mean_interband_ε2_from_800_to_2500_nm": 5.5}, "ground_state": {"method": "r²SCAN+rVV10", "program": "dft", "energy_above_hull_meV_per_atom": 160, "magnetic_order": "ferromagnetic"}, "notes_on_the_results": {"notes": ["The free electrons' plasma energy is 1.82 eV (2.1 across c and 1.0 along c). The plasmon is given for light polarised across c, where the crystal conducts best. That polarisation's ε₁ first rises through zero at 0.76 eV, but with an ε₂ of 9.3 that is too damped to count as a plasmon. The lowest zero that is sharp, or has little loss, is the plasmon at 9.87 eV.", "Up to 8 eV, the mean ε₂ of the transitions between bands has a local peak of 12 at 4.7 eV. For light polarised across c, the ε₂ of the transitions between bands is already over 1 at 0.3 eV, the lowest energy that is looked at, so no onset is given. A clear window, in which it stays under 1 just above the plasmon, is looked for only where the plasmon lies under 5 eV.", "At 633 nm, depending on the polarisation, it reflects 19% across c and 15% along c, a contrast of 3 points by the unrounded values.", "Between 0.5 and 5 eV, a small sphere of it in water absorbs with its most prominent peak at 1.40 eV, where its cross-section for each volume is 8.0 μm² per μm³ and ε is 3.8 + 5.5i for the polarisation that absorbs most. By 5 eV that cross-section has risen further, to 34. The sphere's plasmon needs ε₁ near −3.5 and a small ε₂.", "From 5.44 eV to 7.97 eV, ε₁ is negative for one polarisation and positive for another, and that is the widest of several such stretches. But to count as hyperbolic it has to be larger in size than ε₂ in both, and no such range is 0.05 eV wide. Within that stretch it comes nearest at 6.68 eV, where ε is −1.9 + 4.5i across c and 3.9 + 4.5i along c."]}, "run_times": {"this_property": ["r²SCAN+rVV10 single point with independent-particle optics (12 atoms, 676 k-points, 338-point k-mesh for the optics, 119 bands, k·p interpolation between the k-points, spin-polarised): 40 s on 16 vCPUs (AMD EPYC)."]}}